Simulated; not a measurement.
{"material": "amorphous Sn₇₅Mg₁₆Zn₉ oxide", "family": "amorphous oxide semiconductors", "design": {"base": "Sn", "second": "Zn", "second_percent": 9, "third": "Mg", "third_percent": 16, "fourth": null, "fourth_percent": 0}, "nominal_atomic_percent": {"Mg": 5.82, "O": 63.64, "Sn": 27.27, "Zn": 3.27}, "method": "One cell of this glass, which learned potentials quenched from the melt and DFT then relaxed. One cell's values scatter about the glass's. Springs kept the hot anions from pairing. So fast a quench leaves more disorder than a real glass has, and the composition may really crystallise or unmix. VASP then calculated the cells in r²SCAN+rVV10 at one k-point, without spin. A cell counts as relaxed if no force is over 0.15 eV/Å. A learned potential proposes how the ions follow a strain or a field, and directions in which it slides are pinned. That can leave one cell's modulus a fifth too high. The moduli are Voigt's averages, an upper bound. Neighbours are counted within 1.32 times the cation's usual distance to its three nearest anions, and their means are over the cations. The mean bond length averages each kind of bond's median. The formation energy is from the elements' crystals and molecules, whose runs had their own cutoff and k-meshes, with no correction. The electrons' responses are plain r²SCAN's. ε∞ is from our DFT code, by perturbation theory on a 3×3×3 mesh, with the cells as VASP had relaxed them. The ions' part of κ is VASP's, with Born charges from a finite field at one k-point. The spectrum is VASP's, of independent electrons on a 3×3×3 mesh, with the empty bands raised by HSE06's shift. Tauc's line is fitted where α is 30,000 to 200,000 per cm, and no gap is given where it ends well below the cells' lowest transitions. The index is at 633 nm, from our DFT code's ε∞, with that spectrum's dispersion.", "check_against_measurements": {"summary": "Against measurements on dense films and bulk glasses of oxides and oxynitrides, this method's mean error, and its root-mean-square error in a change, were: density 1% low and 5% (45 cases); Young's modulus 18% low and 21% (29 cases); index 1% high and 3% (34 cases); dielectric constant κ 3% low and 37% (76 cases); Tauc gap 13% low and 23% (31 cases, and 1 with no value). Over amorphous materials of all sorts, they were 1% high and 2% for 50 bond lengths, and 1% high and 13% for 53 coordination numbers. No formation energy or thermal conductivity was compared. Those cases had ε∞ from VASP's finite field at one k-point, so the index and κ with our DFT code's ε∞ haven't been compared with measurements.", "properties": {"density": {"bar": "met", "least_change_taken_as_resolved": "12%"}, "Young's modulus": {"bar": "missed, with an error in a change of 21% (23% among films), against a bar of 11% and 64% for predicting no change", "least_change_taken_as_resolved": "26%"}, "refractive index": {"bar": "missed, with an error in a change of 4.1% among films, against a bar of 3.5% and 19% for predicting no change", "least_change_taken_as_resolved": "7%"}, "dielectric constant κ": {"bar": "missed, with an error in a change of 37% (45% among films), against a bar of 15% and 90% for predicting no change", "least_change_taken_as_resolved": "57%"}, "mean bond length": {"bar": "missed, with an error in a change of 2.7% among films, against a bar of 2% and 22% for predicting no change", "least_change_taken_as_resolved": "4%"}, "mean coordination number": {"bar": "missed, with an error in a change of 13% (15% among films), against a bar of 10% and 69% for predicting no change", "least_change_taken_as_resolved": "17%"}}}, "atoms_in_the_cell": {"Mg": 6, "O": 63, "Sn": 27, "Zn": 3}, "density_g_per_cm3": 6.192, "youngs_modulus_gpa": 119.653, "mean_coordination": 5.611, "mean_bond_length_angstrom": 2.053, "formation_energy_ev_per_atom": -1.88, "static_dielectric_constant": 14.752, "refractive_index": 2.098, "tauc_gap_ev": 2.396, "bulk_modulus_gpa": 104.403, "shear_modulus_gpa": 45.704, "electronic_dielectric_constant": 4.167, "hse06_gap_between_levels_at_gamma_ev": 2.021, "failures": [], "structure_from_the_learned_potential": {"cubic_cell_side_angstrom": 10.701, "positions_angstrom": {"Mg": [[10.025, 4.252, 10.279], [1.547, 9.312, 9.728], [2.035, 2.315, 5.467], [2.529, 0.983, 0.997], [5.85, 0.474, 1.477], [4.584, 7.896, 6.88]], "O": [[6.52, 3.727, 6.752], [8.576, 8.23, 9.198], [9.012, 10.047, 0.992], [0.167, 0.95, 2.705], [2.879, 7.477, 5.892], [10.083, 7.809, 2.299], [10.296, 2.345, 0.4], [8.559, 6.503, 0.539], [1.484, 5.749, 4.144], [0.722, 0.436, 5.701], [5.247, 1.72, 9.29], [2.226, 7.066, 1.714], [9.339, 5.515, 8.791], [9.289, 9.916, 3.951], [2.455, 2.164, 10.139], [6.517, 4.224, 9.618], [6.695, 9.351, 5.789], [4.243, 8.065, 0.86], [5.79, 2.258, 4.38], [3.442, 1.228, 4.419], [1.102, 4.55, 9.42], [3.409, 3.9, 5.16], [7.394, 1.586, 0.464], [8.06, 0.38, 8.473], [8.494, 4.103, 1.419], [0.181, 1.84, 8.23], [0.844, 3.676, 6.637], [0.519, 4.585, 1.317], [3.911, 9.921, 6.209], [6.287, 7.262, 10.207], [0.267, 3.026, 4.244], [1.611, 9.214, 3.724], [4.226, 7.48, 3.362], [5.241, 2.453, 1.715], [8.733, 1.71, 6.03], [2.421, 2.602, 2.185], [6.196, 5.343, 1.507], [8.637, 2.821, 9.001], [6.96, 4.757, 4.064], [3.87, 7.38, 8.675], [6.226, 10.376, 3.412], [7.206, 7.895, 2.312], [5.114, 6.104, 5.927], [0.019, 6.639, 6.368], [7.241, 6.887, 7.502], [3.951, 10.63, 1.862], [3.285, 4.493, 8.015], [10.521, 10.326, 9.55], [1.413, 9.393, 7.551], [9.476, 9.095, 6.955], [6.369, 9.781, 0.133], [3.482, 5.217, 0.09], [1.031, 7.376, 9.354], [5.609, 9.311, 8.089], [8.823, 4.452, 5.956], [1.537, 9.772, 1.036], [8.583, 2.214, 3.382], [3.947, 4.89, 2.966], [8.002, 7.08, 4.546], [3.415, 10.083, 9.514], [9.739, 5.298, 3.393], [2.899, 1.722, 7.214], [5.787, 1.083, 6.829]], "Sn": [[2.038, 9.286, 5.669], [7.5, 5.972, 9.397], [9.925, 1.094, 4.492], [2.559, 5.98, 9.171], [7.94, 5.91, 2.524], [7.527, 8.954, 4.007], [7.146, 5.818, 5.827], [5.202, 0.383, 5.006], [4.23, 0.503, 8.058], [6.842, 2.269, 8.301], [10.183, 3.057, 2.289], [0.595, 6.269, 2.397], [1.9, 2.976, 8.427], [9.105, 0.965, 10.266], [6.673, 3.432, 0.788], [10.608, 9.709, 2.258], [10.153, 7.291, 8.108], [7.849, 8.451, 0.462], [7.563, 9.261, 7.645], [3.068, 8.918, 2.276], [3.461, 5.996, 4.626], [10.584, 0.006, 7.59], [4.039, 2.874, 3.32], [0.022, 4.948, 5.293], [4.368, 6.223, 1.57], [7.527, 3.008, 4.928], [4.915, 8.718, 9.87]], "Zn": [[4.595, 4.116, 6.706], [9.674, 3.15, 7.361], [2.308, 3.73, 0.634]]}}, "structure_relaxed_by_dft": {"cubic_cell_side_angstrom": 10.69, "positions_angstrom": {"Mg": [[10.012, 4.26, 10.282], [1.548, 9.302, 9.718], [2.026, 2.312, 5.46], [2.527, 0.986, 0.995], [5.849, 0.47, 1.471], [4.567, 7.891, 6.867]], "O": [[6.515, 3.726, 6.743], [8.567, 8.227, 9.192], [9.003, 10.04, 1.001], [0.176, 0.953, 2.705], [2.859, 7.447, 5.901], [10.074, 7.809, 2.259], [10.289, 2.338, 0.396], [8.557, 6.48, 0.533], [1.484, 5.755, 4.137], [0.714, 0.431, 5.697], [5.248, 1.722, 9.275], [2.224, 7.061, 1.712], [9.328, 5.502, 8.771], [9.286, 9.904, 3.95], [2.475, 2.162, 10.121], [6.499, 4.212, 9.599], [6.699, 9.355, 5.783], [4.232, 8.066, 0.859], [5.791, 2.25, 4.358], [3.434, 1.23, 4.42], [1.099, 4.551, 9.421], [3.403, 3.894, 5.156], [7.381, 1.576, 0.464], [8.045, 0.379, 8.458], [8.485, 4.084, 1.422], [0.184, 1.835, 8.216], [0.846, 3.687, 6.632], [0.518, 4.581, 1.316], [3.895, 9.894, 6.176], [6.272, 7.243, 10.205], [0.271, 3.027, 4.246], [1.598, 9.195, 3.722], [4.222, 7.48, 3.371], [5.221, 2.447, 1.704], [8.71, 1.705, 6.026], [2.4, 2.604, 2.185], [6.189, 5.332, 1.506], [8.629, 2.819, 8.996], [6.951, 4.759, 4.054], [3.861, 7.38, 8.664], [6.231, 10.362, 3.407], [7.199, 7.873, 2.317], [5.11, 6.104, 5.918], [0.025, 6.643, 6.359], [7.231, 6.883, 7.499], [3.951, 10.63, 1.886], [3.28, 4.488, 8.005], [10.505, 10.313, 9.546], [1.405, 9.38, 7.556], [9.465, 9.084, 6.943], [6.374, 9.766, 0.128], [3.492, 5.221, 0.089], [1.029, 7.367, 9.351], [5.596, 9.303, 8.076], [8.815, 4.45, 5.946], [1.543, 9.767, 1.032], [8.584, 2.219, 3.376], [3.948, 4.886, 2.959], [8.005, 7.079, 4.565], [3.414, 10.079, 9.513], [9.728, 5.308, 3.395], [2.892, 1.718, 7.203], [5.77, 1.085, 6.811]], "Sn": [[2.016, 9.253, 5.672], [7.484, 5.956, 9.385], [9.913, 1.094, 4.49], [2.56, 5.974, 9.161], [7.933, 5.888, 2.515], [7.53, 8.938, 4.008], [7.136, 5.813, 5.824], [5.192, 0.38, 4.99], [4.222, 0.504, 8.05], [6.841, 2.262, 8.278], [10.202, 3.039, 2.285], [0.591, 6.266, 2.39], [1.892, 2.975, 8.419], [9.092, 0.96, 10.259], [6.66, 3.423, 0.78], [10.604, 9.705, 2.255], [10.141, 7.283, 8.104], [7.852, 8.432, 0.47], [7.553, 9.247, 7.639], [3.066, 8.914, 2.28], [3.46, 5.982, 4.624], [10.564, 0.006, 7.584], [4.027, 2.869, 3.311], [0.023, 4.951, 5.285], [4.374, 6.228, 1.573], [7.519, 3.008, 4.914], [4.914, 8.709, 9.86]], "Zn": [[4.588, 4.099, 6.702], [9.667, 3.166, 7.36], [2.323, 3.735, 0.63]]}}, "run_times": ["r²SCAN response to a field in our DFT code, 4 runs (99 atoms): 25 to 31 s each on one H100."]}